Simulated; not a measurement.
{"formula": "Sc5ON4", "space_group": "Immm", "property": "Bader charges", "method": {"name": "r²SCAN, with Bader's analysis of the density", "program": "our DFT code", "known_error": "In our tests on over 100 crystals, our DFT code's and VASP's mean charges of an element differed by 0.01 e in the median, and by about 0.3 e at most, in perchlorates, where our DFT code's match a calculation with all the electrons."}, "notes": ["A Bader charge is not an oxidation state: in a salt it's usually smaller, and in an alloy it also counts how the atoms share the space.", "Our own script averages the atoms' charges, and gives any maximum of the density on a bond between two like atoms of a non-metal or metalloid to those atoms.", "Electrons between the atoms, as in an electride, count as an atom's unless the density has a maximum there."], "values": {"mean_charges_e": {"Sc": 1.84, "O": -1.5, "N": -1.92}, "mean_basin_volumes_Å3": {"Sc": 8.8, "O": 12.7, "N": 14.0}}, "structure": {"cell": {"a": 3.17, "b": 4.479, "c": 15.878}, "sites": [["Sc", "2a", 0, 0, 0], ["Sc", "4i", 0, 0, 0.1998], ["Sc", "4i", 0, 0, 0.3954], ["O", "2d", 0.5, 0, 0.5], ["N", "4j", 0.5, 0, 0.098], ["N", "4j", 0.5, 0, 0.3019]], "relaxed_in": "r²SCAN", "starting_structure": "a calculated one from the Alexandria database"}, "ground_state": {"method": "r²SCAN", "program": "our DFT code", "energy_above_hull_meV_per_atom": 4, "magnetic_order": "none"}, "run_times": {"this_property": ["Our DFT code, r²SCAN single point with Bader charges (10 atoms, 972 k-points): 26 s on 4 vCPUs (AMD EPYC)."]}}